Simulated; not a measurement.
{"formula": "MnTi4(PO4)6", "space_group": "R-3", "property": "band gap and magnetic moments under pressure", "method": {"name": "r²SCAN+U (U = 1.7 eV on Mn and 1.4 eV on Ti), from cells of slightly less and more volume with the shape and atoms relaxed, at 0 K", "program": "dft", "known_error": "In our tests of r²SCAN on nine mostly stiff crystals without moments, the gap's dE/d ln V was on average 1.0 eV from the measured one and its dE/dP 7 meV per GPa, though a soft crystal's error per GPa can be many times that, and those tests say nothing of a magnet's slopes."}, "notes": ["The remaining notes are on the crystal's structure and ground state.", "In our tests on oxides of divalent Mn or Ni, the gap in r²SCAN with a U was mostly too narrow, by up to 1.8 eV.", "r²SCAN+U can choose the wrong magnetic order, or give one to a crystal that really has none."], "caution": "Some of these results are doubtful; see the notes after them.", "values": {"gap_slope_with_pressure_meV_per_GPa": null, "gap_slope_with_log_volume_eV": null, "least_direct_gap_slope_with_log_volume_eV": null, "log_moment_slope_with_log_volume": 0.0, "hydrostatic_bulk_modulus_GPa": 113}, "structure": {"cell": {"a": 8.574, "c": 21.021}, "sites": [["Mn", "3a", 0, 0, 0], ["Ti", "6c", 0, 0, 0.1468], ["Ti", "6c", 0, 0, 0.3658], ["P", "18f", 0.0063, 0.2906, 0.7469], ["O", "18f", 0.0078, 0.1905, 0.8077], ["O", "18f", 0.0217, 0.1963, 0.6884], ["O", "18f", 0.0202, 0.8373, 0.9202], ["O", "18f", 0.0322, 0.2, 0.4158]], "relaxed_in": "r²SCAN+U (U = 1.7 eV on Mn and 1.4 eV on Ti)", "starting_structure": "a calculated one from the Materials Project"}, "ground_state": {"method": "r²SCAN+U", "program": "dft", "energy_above_hull_meV_per_atom": 0, "band_gap_eV": 3.02, "magnetic_order": "ferromagnetic", "kind_of_order_is_decided_in_this_method": false}, "notes_on_the_results": {"notes": ["With 2% less and more volume (steps of 0.02 in ln V), and the shape and atoms relaxed, in the same magnetic order, the pressure changes by +2.32 and −2.21 GPa, which is a bulk modulus of 113 GPa. Each 1% of volume changes a by 0.22% and c by 0.56%.", "The r²SCAN+U gap changes by −87 meV when squeezed and by +30 meV when stretched. Those make no single slope. The squeezed side alone gives a dE/d ln V of 4.35 eV and the stretched side 1.48, and neither counts as a result.", "The least direct gap changes by −77 meV when squeezed and by +27 meV when stretched. Those make no single slope. The squeezed side alone gives a dE/d ln V of 3.85 eV and the stretched side 1.33, and neither counts as a result.", "The integral of the spin density's size, which is 0.14 μB per atom, changes by 0.00% when squeezed and by 0.00% when stretched, so d ln m/d ln V is 0.00. The net moment doesn't change.", "The remaining notes are on the crystal's structure and ground state.", "The magnetic order is undecided, since the lowest states are too close to rank with confidence. The spins lie 8.6 Å or more apart and hardly couple, so they would be paramagnetic at all but the lowest temperatures.", "The gap depends on the order: in r²SCAN+U and on the same k-points, another state, with opposed spins and no net moment, has a gap that is 0.08 eV wider."]}, "run_times": {"this_property": ["r²SCAN+U relaxation in a fixed cell, 7 runs (35 atoms, 98 k-points, spin-polarised): from 44 s (5 steps) to 99 s (2 steps) on 16 vCPUs, summing to 6.6 min.", "r²SCAN+U single point with band energies, 3 runs (35 atoms, 98 k-points, spin-polarised): from 29 s (bands at 34 k-points) to 33 s (bands at 35 k-points) on 16 vCPUs, summing to 94 s.", "Together these used 2.2 vCPU-hours."]}}